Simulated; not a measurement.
{"formula": "Zr2Zn3", "space_group": "Fdd2", "property": "Bader charges", "method": {"name": "r²SCAN, with Bader's analysis of the density", "program": "our DFT code", "known_error": "In our tests on over 100 crystals, our DFT code's and VASP's mean charges of an element differed by 0.01 e in the median, and by about 0.3 e at most, in perchlorates, where our DFT code's match a calculation with all the electrons."}, "notes": ["Sites are numbered by element in the order of the structure's list, and are given only where an element's atoms differ by 0.05 e or more.", "A Bader charge is not an oxidation state: in a salt it's usually smaller, and in an alloy it also counts how the atoms share the space.", "Our own script averages the atoms' charges, and gives any maximum of the density on a bond between two like atoms of a non-metal or metalloid to those atoms.", "Electrons between the atoms, as in an electride, count as an atom's unless the density has a maximum there."], "caution": "The crystal's structure or ground state is in some doubt; see the notes after the results.", "values": {"mean_charges_e": {"Zr": 1.31, "Zn": -0.88}, "charges_of_unlike_sites_e": {"Zn1": -0.74, "Zn2": -0.95}, "mean_basin_volumes_Å3": {"Zr": 16.6, "Zn": 18.4}}, "structure": {"cell": {"a": 9.342, "b": 13.869, "c": 5.459}, "sites": [["Zr", "16b", 0.0808, 0.1993, 0], ["Zn", "8a", 0, 0, 0.175], ["Zn", "16b", 0.0742, 0.1197, 0.5039]], "relaxed_in": "r²SCAN", "starting_structure": "a calculated one from the Alexandria database"}, "ground_state": {"method": "r²SCAN", "program": "our DFT code", "energy_above_hull_meV_per_atom": 63, "magnetic_order": "antiferromagnetic", "kind_of_order_is_decided_in_this_method": false}, "notes_on_the_results": {"notes": ["The remaining notes are on the crystal's structure and ground state.", "Another structure of this formula, one from Alexandria in space group P4/mbm, lies 34 meV per atom below the crystal.", "The magnetic order is undecided, since the lowest states are too close to rank with confidence. DFT often gives a metal weak moments that the real one lacks, so this one's may not be real."]}, "run_times": {"this_property": ["Our DFT code, r²SCAN single point with Bader charges (10 atoms, 600 k-points, spin-polarised): 3.5 min on 16 vCPUs (Intel Xeon)."]}}